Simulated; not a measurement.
{"formula": "HfS2", "space_group": "P-3m1", "property": "point defect", "of": {"defect": "Fe on Hf's site"}, "method": {"name": "HSE06 supercell at one k-point, with the atoms relaxed from where r²SCAN+rVV10 left them after a search in PBEsol, and corrected for its size", "program": "VASP 6.6.1, with our DFT code for the band gap and the permittivities, and pydefect 0.10.1 for the correction", "known_error": "Twelve levels of V to Ni in five semiconductors, none an oxide or halide, lay 0.2 eV too near the valence band on average and up to 0.75; those tests had no relaxation in the hybrid. This method failed a later check on 3d metals on a host atom's site, though it would have passed without the cases in Ge. It missed 10 of 29 measured levels, and we allowed at most a fifth. With each missed one put at a band edge, it was off by 22% of the gap on average, and a guess of mid-gap by 22%. That leaves out 16 more, which it hadn't settled or hadn't been run for. Of the 14 in hosts other than Ge it missed 1, and was off by 9%, against that guess's 22%."}, "notes": ["Charges from +2 to −4 were calculated, in a supercell of 54 atoms whose images lie 10.9 Å apart. There, at one mean-value k-point, away from Γ, VASP relaxed 39 defect structures with PBEsol, and then, with r²SCAN+rVV10, the best at each charge that the defect held. A relaxation stops, often at its first step in the second functional, once it is predicted to gain under 4 meV more in the first or 8 meV in the second, and that gain is counted. One that runs out of steps may have up to 50 meV left. The size correction (after Kumagai and Oba) uses a static permittivity of 5 to 36 by axis.", "Where Fe has a partly filled d or f shell, its levels are less sure, since its starting structures and spins come from semilocal functionals, and a hybrid too can misplace such a shell.", "Only the nearest neighbours are listed, so longer bonds may be left out.", "The remaining notes are on the crystal's structure and ground state.", "The gap in r²SCAN+rVV10 is typically 20 to 30% too narrow, by our tests."], "caution": "Some of these results are doubtful; see the notes after them.", "values": {"stable_charges": null, "transition_levels": null}, "structure": {"cell": {"a": 3.63, "c": 5.88}, "sites": [["Hf", "1a", 0, 0, 0], ["S", "2d", "1/3", "2/3", 0.2445]], "relaxed_in": "r²SCAN+rVV10", "starting_structure": "a calculated one from the Materials Project"}, "ground_state": {"method": "r²SCAN+rVV10", "program": "our DFT code", "energy_above_hull_meV_per_atom": 0, "magnetic_order": "none"}, "notes_on_the_results": {"notes": ["The defect's levels aren't settled, since at a charge of −2 a run didn't finish or didn't settle. The study goes on without counting those runs of the defect, so none of the numbers below is settled. That leaves no calculated state at a charge of −2, though one there may be stable. It may lie far lower, so any formation energy below may be far too high, and any charge beyond those that were calculated is a guess.", "VASP then relaxed the perfect cell and four of the defect's structures in HSE06, on the same lattice but without dispersion forces. The perfect cell's atoms moved by up to 0.01 Å, which gained 0.01 eV, and the defect's structures were given the same moves beforehand. The valence-band top is the perfect cell's highest level, moved by r²SCAN's step from its k-point to the true top. The gap of 1.88 eV is HSE06's by our DFT code on r²SCAN's structure, plus the 0.02 eV by which relaxing widened it at the cell's k-point. These values leave out spin–orbit coupling, which hardly changes the ground state's gap.", "As the Fermi level rises through the gap, the defect's charge goes from 0 to −1. (0/−1) lies 0.27 eV above the valence-band top and 1.61 eV below the conduction-band bottom.", "Counting from the valence-band top, the study from r²SCAN+rVV10's energies, in HSE06's gap of 1.86 eV on r²SCAN's structure, has (+1/0) at 0.23 eV; (0/−1) at 0.56 eV.", "At a charge of −1, with five unpaired electrons and 86% of the atoms' spin on one Fe, it has 6 S at 2.49 Å, where Hf had 6 S at 2.54 Å. At a charge of 0, with four unpaired electrons and 90% of the atoms' spin on one Fe, it has 6 S at 2.36 to 2.52 Å, where Hf had 6 S at 2.54 Å.", "The defect's own relaxation in HSE06 gained 0.02 eV at +1, 0.02 eV at 0 and 0.00 eV at −1.", "At a charge of 0 the defect can capture an electron from the conduction-band bottom, which frees 1.61 eV. Its luminescence isn't settled, since its levels aren't, so these numbers are only for information. The atoms then move, by 3.2 amu^½ Å in mass-weighted distance, and give 0.43 eV to phonons, so the emission peaks at 1.18 eV. Of that relaxation, 0.19 eV is the correction for the cell's size, mostly for the ions' polarisation beyond it. The motion and its forces are only those within the cell. By the forces that set off that motion, the phonons' mean energy is 30 meV, and so the Huang–Rhys factor is 14. That makes the band 0.27 eV wide at half its height in the cold, and 0.37 eV at 300 K. The two states' parabolas cross 0.80 eV up, which is the classical barrier to capture without light. Any error in HSE06's gap passes into these energies.", "These further numbers aren't settled. A state at a charge of −2 isn't counted, since the run of another spin didn't settle before the hybrid's own relaxation. If it is counted, then by HSE06's own states, at +1, 0, −1 and −2, the uncounted state at a charge of −2 misses being stable by 0.99 eV.", "No functional gave this defect settled charges or levels, so there are none to compare.", "The remaining notes are on the crystal's structure and ground state.", "Only estimates put some other structures of this formula higher, so one may still be lower. They rest on stored DFT results in our DFT code's r²SCAN, shifted by a fit to the scale of our DFT code's r²SCAN+rVV10. Only the shift depends on structures that a learned potential relaxed."]}, "run_times": {"this_property": ["Our DFT code, r²SCAN single point, 2 runs (3 atoms): 3 s (196 k-points) and 5 s (700 k-points) on 4 vCPUs (AMD EPYC).", "Our DFT code, r²SCAN single point with band energies, 3 runs (3 atoms): from 4 s (320 k-points, bands at 4 k-points) to 6 s (196 k-points, bands at 119 k-points) on 4 vCPUs (AMD EPYC), summing to 15 s.", "Our DFT code, HSE06 single point with band energies (3 atoms, 288 k-points, bands at 4 k-points): 27 s on 16 vCPUs (AMD EPYC).", "Our DFT code, r²SCAN DFPT Γ-point phonons, permittivity and Born charges with their ground state (3 atoms, 288 k-points, further k-points of its own for the field's response): 22 s on 4 vCPUs (AMD EPYC).", "pydefect, finite-size charge corrections, 44 runs: 2 to 4 s each on 4 vCPUs, summing to 2.0 min.", "Its runs, timed or not, include those on the perfect crystal, and the semilocal search for the defect's structures."]}}